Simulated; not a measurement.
{"material": "amorphous SiO₂/largely crystalline HfO₂ with an oxide layer of 50% Ca and 50% Sm", "family": "dipole layers between amorphous silica and largely crystalline hafnia", "design": {"dopant": "Sm", "codopant": "Ca", "share": 50}, "added_cations_1e14_per_cm2": {"Ca": 3.63, "Sm": 3.63}, "method": "Learned potentials made this structure. NEP89 quenched the two films, and PET-MAD relaxed them, and then, with every mass set to 25 u, melted the middle of the stack at 5000 K, held it at 3200 K for 4.5 ps, cooled it to 1400 K in 9 ps and then to 100 K, and relaxed it. r²SCAN in our DFT code at 500 eV (PAW, Γ point, dipole correction) then relaxed it for up to 12 steps, towards 0.12 eV/Å. Atoms tagged 0 stayed where the potentials put them, and those tagged 2 moved as one body. The undoped stacks' and crystalline oxides' values were calculated beforehand in our DFT code, with the same PAW files. A threshold shift is the vacuum step of a blank, which is the same stack with a layer of HfO₂, less this stack's. The learned potential is poor for open 4f shells, so it melted Y in place of Sm, and only the DFT relaxation tells the two apart. There Sm is trivalent, with its 4f electrons held in the core, so their levels are left out of the gap.", "check_against_measurements": "This method missed its check: for six elements, differences between mean shifts were 0.32 V off, where 0.25 was allowed and predicting no change gives 0.44. That supports a large change's direction, and not its size. The other quantities are unchecked. No measured shift was compared for Ca. No measured shift was compared for Sm.", "limits": "There is no silicon channel, gate metal or fixed charge, and the layer was put at the interface by hand. The potentials have no explicit long-range electrostatics. PET-MAD's energies favour large dipoles more than r²SCAN's do, so it probably exaggerates differences between layers. The slab's free faces can set its gap. The melt's height is fixed by an assumed volume for each oxide, which the added thickness mostly repeats.", "note": "This is one small glass. Its step scatters from glass to glass by 0.6 to 1.2 V, depending on the layer, so only the mean of many is a prediction. A state's shares are as our DFT code divides it among the atoms, and another division would give other shares.", "caution": "Some of these results are doubtful; see the notes after them.", "zero_of_the_shifts": "The blank only adds HfO₂ to HfO₂, which should shift nothing, yet its vacuum step lies 0.26 ± 0.05 V from that of the stack with no layer, for an unknown cause. So the zero of these shifts is unsure by about that much, and those from the blank were mostly more negative than the measured ones.", "threshold_shift_of_all_cells_V": {"mean": -0.645, "standard_error": 0.078, "cells": 128, "mean_from_the_stack_with_no_layer": -0.38}, "r2SCAN": {"vacuum_step_hafnia_less_silica_eV": -1.454, "slab_gap_eV": 3.737, "highest_filled_state_shares": {"Si": 0.0, "O": 0.94, "Hf": 0.02, "Sm": 0.02, "Ca": 0.01}, "lowest_empty_state_shares": {"Si": 0.0, "O": 0.4, "Hf": 0.6, "Sm": 0.0, "Ca": 0.0}, "threshold_shift_V": -0.019, "largest_force_left_eV_per_angstrom": 0.504, "dopants": {"Ca": {"effective_coordination_number": 5.04, "oxygen_bond_angstrom": 2.373, "share_of_its_oxygens_on_Si": 0.68, "share_of_its_oxygens_on_Hf": 0.42}, "Sm": {"effective_coordination_number": 5.06, "oxygen_bond_angstrom": 2.319, "share_of_its_oxygens_on_Si": 0.7, "share_of_its_oxygens_on_Hf": 0.35}}, "Si_O_Si_bridges": 39, "oxygens_on_one_Si": 18, "O_O_bonds": 0}, "structure_from_the_learned_potentials": {"cell_angstrom": [10.5, 10.5, 29.0], "elements": "Si Si O O O O O Si O O Si O O O Si O O O Si O O Si Si O O O O Si O O O O Si O Si O Si O Si O O O O O Si O Si Si Si O O Si Si O O O O O O Si O O O O O Si O Si Si O Si O O O O Hf O Hf Hf Hf O O O O O O Hf Hf Hf O O O Hf Hf Hf O O O O O Hf O O O O Hf Hf O O Hf O Hf O O O Hf Hf O O O Hf Hf O O Hf O Hf Hf O Hf O Hf O O O O O O O O O O O O Sm Sm Sm O O O O Ca Ca O Ca O O O O Ca Sm O", "tags": "000111010100000011001001000110110001111011011111100000000101101100010110222122122112112112122112112122221111222212121212121111222122111111112222111111111111111111", "positions_angstrom": [[7.484, 8.54, 6.191], [7.099, 0.85, 6.179], [1.597, 6.34, 5.848], [4.545, 10.4, 11.495], [5.186, 3.006, 11.194], [6.432, 8.661, 11.738], [4.735, 9.194, 8.857], [1.587, 8.244, 11.422], [6.748, 2.186, 5.313], [9.664, 3.021, 11.247], [2.865, 2.581, 6.316], [6.34, 3.605, 7.423], [8.898, 7.745, 6.237], [1.711, 3.65, 5.879], [1.023, 4.974, 6.49], [5.766, 0.5, 7.079], [2.317, 2.969, 13.41], [5.164, 2.025, 13.524], [5.43, 6.338, 5.954], [4.28, 2.982, 5.676], [8.952, 5.438, 12.045], [6.027, 9.98, 8.329], [9.657, 0.68, 8.009], [1.618, 2.476, 16.091], [5.428, 6.012, 7.569], [2.886, 7.628, 7.805], [1.308, 4.886, 8.092], [5.005, 4.521, 10.618], [8.32, 7.619, 9.822], [9.919, 5.189, 6.298], [6.617, 0.06, 9.699], [6.934, 0.922, 11.982], [6.574, 5.019, 8.206], [10.076, 2.051, 8.804], [5.82, 3.424, 5.882], [1.064, 1.082, 11.048], [6.124, 10.192, 11.24], [5.529, 6.886, 14.675], [2.414, 9.377, 14.304], [6.456, 7.503, 5.524], [3.732, 4.539, 9.588], [7.36, 3.421, 12.647], [7.07, 8.876, 7.739], [2.089, 6.842, 11.981], [6.199, 2.317, 12.364], [6.441, 4.864, 9.793], [8.921, 3.871, 12.444], [4.352, 7.532, 15.521], [0.284, 2.263, 10.33], [3.097, 2.569, 7.915], [2.08, 8.963, 5.719], [1.762, 10.338, 6.55], [2.645, 7.499, 6.2], [8.332, 1.097, 7.199], [2.472, 10.2, 7.993], [7.482, 9.965, 5.379], [10.321, 6.966, 8.249], [2.664, 8.717, 10.264], [4.007, 6.961, 5.511], [9.724, 8.183, 9.351], [1.738, 9.321, 12.75], [2.395, 1.121, 5.795], [9.58, 9.769, 8.878], [1.514, 3.381, 10.121], [0.201, 0.15, 6.879], [9.241, 6.435, 7.128], [7.943, 5.784, 7.819], [2.452, 3.426, 14.974], [3.154, 8.936, 8.727], [0.161, 8.235, 10.694], [2.418, 3.856, 8.863], [5.884, 4.93, 5.226], [5.529, 4.216, 21.757], [5.532, 7.716, 21.75], [8.057, 0.722, 21.951], [0.504, 7.768, 19.651], [8.054, 7.72, 21.948], [4.273, 0.716, 23.334], [5.206, 0.69, 19.571], [9.522, 4.218, 23.346], [2.803, 7.713, 21.941], [4.196, 9.324, 19.162], [6.681, 5.957, 20.16], [0.282, 0.729, 21.753], [5.13, 5.744, 11.645], [1.531, 5.925, 20.1], [4.274, 4.214, 23.34], [7.661, 2.477, 17.845], [2.826, 9.577, 17.55], [5.563, 2.468, 23.714], [6.421, 0.645, 17.961], [0.278, 4.216, 21.763], [9.523, 7.719, 23.335], [7.877, 5.796, 18.347], [0.06, 4.404, 19.635], [3.123, 2.462, 23.769], [1.84, 7.778, 18.107], [3.635, 4.049, 18.191], [0.314, 9.471, 23.697], [6.97, 7.718, 18.202], [1.691, 9.467, 22.23], [0.28, 7.715, 21.752], [2.807, 0.719, 21.944], [3.124, 9.464, 23.755], [9.638, 6.305, 19.247], [0.08, 0.514, 19.647], [5.145, 4.066, 19.634], [1.47, 9.512, 20.19], [8.373, 5.974, 23.768], [9.526, 0.72, 23.338], [5.533, 0.726, 21.755], [1.687, 2.466, 22.243], [1.252, 0.524, 18.019], [5.562, 9.467, 23.702], [3.927, 2.254, 19.766], [6.939, 5.968, 22.24], [2.401, 2.431, 18.083], [8.054, 4.219, 21.96], [4.217, 6.181, 19.453], [3.124, 5.969, 23.766], [5.535, 7.749, 19.656], [6.941, 9.471, 22.238], [1.068, 2.49, 19.827], [8.38, 5.438, 16.503], [7.913, 9.674, 18.18], [6.502, 2.463, 19.984], [4.271, 7.713, 23.33], [1.686, 5.963, 22.242], [8.375, 9.47, 23.766], [2.736, 5.857, 18.127], [0.313, 5.971, 23.714], [6.939, 2.47, 22.245], [4.375, 8.939, 16.39], [6.619, 2.6, 16.14], [6.617, 9.53, 20.146], [3.33, 0.197, 14.211], [9.307, 2.452, 16.736], [8.686, 9.85, 16.498], [9.606, 9.141, 19.258], [8.813, 1.0, 18.935], [8.375, 2.469, 23.774], [5.562, 5.968, 23.706], [0.315, 2.466, 23.717], [2.803, 4.215, 21.957], [7.336, 6.658, 11.321], [2.984, 1.193, 12.25], [10.122, 4.218, 15.894], [3.827, 6.393, 16.57], [6.366, 4.36, 18.072], [1.105, 4.462, 17.922], [3.228, 7.956, 14.356], [5.832, 4.725, 15.736], [10.412, 0.634, 16.04], [1.651, 4.851, 15.021], [4.36, 7.708, 12.371], [1.614, 9.511, 15.712], [9.807, 3.743, 13.784], [3.966, 3.352, 15.546], [3.723, 0.96, 17.506], [1.188, 4.923, 12.721], [5.001, 1.359, 15.578], [8.783, 3.934, 18.979]]}, "structure_after_r2SCAN": {"cell_angstrom": [10.5, 10.5, 29.0], "elements": "Si Si O O O O O Si O O Si O O O Si O O O Si O O Si Si O O O O Si O O O O Si O Si O Si O Si O O O O O Si O Si Si Si O O Si Si O O O O O O Si O O O O O Si O Si Si O Si O O O O Hf O Hf Hf Hf O O O O O O Hf Hf Hf O O O Hf Hf Hf O O O O O Hf O O O O Hf Hf O O Hf O Hf O O O Hf Hf O O O Hf Hf O O Hf O Hf Hf O Hf O Hf O O O O O O O O O O O O Sm Sm Sm O O O O Ca Ca O Ca O O O O Ca Sm O", "tags": "000111010100000011001001000110110001111011011111100000000101101100010110222122122112112112122112112122221111222212121212121111222122111111112222111111111111111111", "positions_angstrom": [[7.484, 8.54, 6.191], [7.099, 0.85, 6.179], [1.597, 6.34, 5.848], [4.554, 10.346, 11.54], [5.078, 2.998, 11.063], [6.497, 8.658, 11.757], [4.735, 9.194, 8.857], [1.513, 8.328, 11.352], [6.748, 2.186, 5.313], [9.652, 3.134, 11.192], [2.865, 2.581, 6.316], [6.34, 3.605, 7.423], [8.898, 7.745, 6.237], [1.711, 3.65, 5.879], [1.023, 4.974, 6.49], [5.766, 0.5, 7.079], [2.053, 3.228, 13.078], [5.028, 2.133, 13.386], [5.43, 6.338, 5.954], [4.28, 2.982, 5.676], [9.091, 5.279, 12.56], [6.027, 9.98, 8.329], [9.657, 0.68, 8.009], [1.114, 2.817, 15.763], [5.428, 6.012, 7.569], [2.886, 7.628, 7.805], [1.308, 4.886, 8.092], [4.967, 4.565, 10.597], [8.282, 7.532, 9.83], [9.919, 5.189, 6.298], [6.607, 0.052, 9.709], [6.89, 0.965, 11.97], [6.574, 5.019, 8.206], [10.076, 2.051, 8.804], [5.82, 3.424, 5.882], [0.917, 1.052, 10.986], [6.128, 10.174, 11.258], [5.13, 7.33, 14.641], [1.983, 9.69, 14.066], [6.456, 7.503, 5.524], [3.692, 4.613, 9.568], [7.236, 3.516, 12.368], [7.07, 8.876, 7.739], [2.163, 6.975, 11.887], [6.102, 2.35, 12.261], [6.41, 4.878, 9.79], [8.85, 3.65, 12.519], [3.895, 7.976, 15.428], [0.238, 2.287, 10.306], [3.097, 2.569, 7.915], [2.08, 8.963, 5.719], [1.762, 10.338, 6.55], [2.645, 7.499, 6.2], [8.332, 1.097, 7.199], [2.472, 10.2, 7.993], [7.482, 9.965, 5.379], [10.321, 6.966, 8.249], [2.574, 8.852, 10.22], [4.007, 6.961, 5.511], [9.663, 8.158, 9.328], [1.348, 9.431, 12.568], [2.395, 1.121, 5.795], [9.551, 9.754, 8.876], [1.538, 3.342, 10.108], [0.201, 0.15, 6.879], [9.241, 6.435, 7.128], [7.943, 5.784, 7.819], [2.013, 3.69, 14.652], [3.154, 8.936, 8.727], [0.091, 8.101, 10.658], [2.421, 3.864, 8.846], [5.884, 4.93, 5.226], [4.698, 4.633, 21.37], [4.7, 8.134, 21.364], [7.226, 1.14, 21.565], [-0.278, 8.175, 19.262], [7.223, 8.138, 21.562], [3.441, 1.133, 22.948], [4.395, 1.118, 19.177], [8.691, 4.636, 22.96], [1.971, 8.13, 21.555], [3.388, 9.699, 18.909], [5.906, 6.379, 19.767], [-0.549, 1.146, 21.366], [5.105, 5.735, 11.686], [0.734, 6.329, 19.727], [3.443, 4.631, 22.953], [7.059, 2.897, 17.616], [2.057, 9.978, 17.27], [4.731, 2.885, 23.328], [5.663, 1.088, 17.599], [-0.553, 4.634, 21.377], [8.692, 8.137, 22.948], [7.114, 6.22, 17.961], [-0.708, 4.81, 19.238], [2.292, 2.879, 23.382], [1.085, 8.17, 17.746], [2.886, 4.464, 17.828], [-0.517, 9.888, 23.311], [6.203, 8.131, 17.809], [0.86, 9.884, 21.843], [-0.551, 8.132, 21.366], [1.975, 1.136, 21.557], [2.293, 9.881, 23.369], [8.892, 6.721, 18.793], [-0.689, 0.937, 19.232], [4.39, 4.509, 19.257], [0.664, 9.935, 19.802], [7.542, 6.392, 23.381], [8.695, 1.137, 22.951], [4.702, 1.144, 21.368], [0.856, 2.884, 21.856], [0.522, 0.924, 17.629], [4.731, 9.884, 23.315], [3.145, 2.716, 19.472], [6.108, 6.386, 21.853], [1.687, 2.823, 17.79], [7.223, 4.637, 21.574], [3.432, 6.562, 19.206], [2.293, 6.386, 23.379], [4.757, 8.17, 19.278], [6.11, 9.888, 21.852], [0.29, 2.898, 19.467], [7.675, 5.758, 16.145], [7.145, 10.087, 17.794], [5.721, 2.869, 19.618], [3.44, 8.131, 22.943], [0.855, 6.381, 21.856], [7.544, 9.887, 23.38], [2.004, 6.266, 17.819], [-0.518, 6.388, 23.327], [6.107, 2.887, 21.858], [3.814, 9.412, 16.241], [6.252, 2.986, 15.821], [5.829, 9.938, 19.749], [2.9, 0.512, 13.974], [8.904, 2.916, 16.794], [7.842, 10.49, 16.108], [8.88, 9.54, 18.742], [7.963, 1.343, 18.728], [7.544, 2.886, 23.387], [4.731, 6.385, 23.32], [-0.517, 2.883, 23.33], [1.972, 4.632, 21.57], [7.411, 6.594, 11.496], [2.944, 1.446, 11.952], [9.555, 4.593, 15.519], [3.264, 6.852, 16.413], [5.62, 4.762, 17.696], [0.374, 4.901, 17.538], [2.852, 8.313, 14.195], [5.314, 5.013, 15.389], [9.672, 1.188, 15.485], [1.172, 5.101, 14.581], [4.318, 7.828, 12.418], [1.053, 9.898, 15.38], [9.358, 2.953, 13.862], [3.509, 3.598, 15.272], [3.055, 1.315, 17.393], [1.031, 5.137, 12.273], [4.582, 1.53, 15.502], [7.945, 4.416, 18.785]]}, "notes_on_the_results": {"known_limit": "Where our DFT code holds a lanthanide's 4f shell in the core, it uses pslibrary's PAW files with an added f projector. That projector was set by agreement with VASP, so a repeat in VASP isn't wholly independent. "}, "run_times": ["melt and quench of 2 cells with the learned potential PET-MAD, 64 runs (162 atoms): 2,143 to 5,808 s each on 4 vCPUs (AMD EPYC, Intel Xeon).", "r²SCAN relaxation in our DFT code, 128 runs (162 atoms): 126 to 911 s each on 16 vCPUs (AMD EPYC, Intel Xeon).", "HSE06 single point in our DFT code, 4 runs (162 atoms): 661 to 1,191 s each on 16 vCPUs (AMD EPYC, Intel Xeon)."]}